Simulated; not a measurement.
{"formula": "TaMnGe", "space_group": "Pnma", "property": "Bader charges", "method": {"name": "r²SCAN, with Bader's analysis of the density", "program": "our DFT code", "known_error": "In our tests on over 100 crystals, our DFT code's and VASP's mean charges of an element differed by 0.01 e in the median, and by about 0.3 e at most, in perchlorates, where our DFT code's match a calculation with all the electrons."}, "notes": ["A Bader charge is not an oxidation state: in a salt it's usually smaller, and in an alloy it also counts how the atoms share the space.", "Our own script averages the atoms' charges, and gives any maximum of the density on a bond between two like atoms of a non-metal or metalloid to those atoms.", "Electrons between the atoms, as in an electride, count as an atom's unless the density has a maximum there.", "The values leave out spin–orbit coupling.", "The remaining notes are on the crystal's structure and ground state.", "r²SCAN can give a metal moments that are too large, or that the real one lacks, and can choose the wrong order."], "structure": {"cell": {"a": 6.414, "b": 3.598, "c": 7.644}, "sites": [["Ta", "4c", 0.0409, 0.25, 0.1734], ["Mn", "4c", 0.1365, 0.25, 0.5621], ["Ge", "4c", 0.258, 0.25, 0.8691]], "relaxed_in": "r²SCAN", "starting_structure": "a calculated one from the Open Quantum Materials Database"}, "values": {"mean_charges_e": {"Ta": 1.05, "Mn": 0.18, "Ge": -1.22}, "mean_basin_volumes_Å3": {"Ta": 15.1, "Mn": 11.9, "Ge": 17.0}}, "ground_state": {"method": "r²SCAN", "program": "our DFT code", "energy_above_hull_meV_per_atom": 0, "magnetic_order": "ferromagnetic"}, "run_times": {"this_property": ["Our DFT code, r²SCAN single point with Bader charges (12 atoms, 500 k-points, spin-polarised): 60 s on 16 vCPUs (Intel Xeon)."]}}